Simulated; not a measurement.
{"formula": "Co2Ni5Ir2", "space_group": "P-1", "property": "plasma frequency and Fermi velocity", "method": {"name": "r²SCAN", "program": "The DFT code and BoltzTraP2 26.3.1", "known_error": "In our tests on 28 metals, its plasma frequencies missed the measured ones by 13% in the median and were mostly too high, most of all in the magnets Fe and FeSn, at 1.7 and 2.6 times the measured."}, "notes": ["BoltzTraP2 interpolated the bands from 8102 irreducible k-points. The sums over the Fermi surface are at 300 K, without spin–orbit coupling. The plasma frequency is Drude's, unscreened. All electrons are taken to have one mean free path λ, which isn't calculated. Correlations that make electrons heavier are left out.", "These are the figures of the magnetic order that is given, and can change much with that order.", "The remaining notes are on the crystal's structure and ground state.", "r²SCAN puts the magnetic metals Cr, Fe and Co too low in energy beside many of their compounds, so one that has been made can seem unstable, most of all where that element is among its competing phases.", "r²SCAN can give a metal moments that are too large, or that the real one lacks, and can choose the wrong order."], "structure": {"cell": {"a": 4.387, "b": 4.425, "c": 5.664, "alpha": 82.62, "beta": 74.99, "gamma": 80.03}, "sites": [["Co", "2i", 0.3368, 0.6651, 0.6723], ["Ni", "1a", 0, 0, 0], ["Ni", "2i", 0.2251, 0.4492, 0.1028], ["Ni", "2i", 0.4467, 0.8898, 0.2137], ["Ir", "2i", 0.117, 0.2211, 0.5583]], "relaxed_in": "r²SCAN", "starting_structure": "a calculated one from the Alexandria database"}, "values": {"plasma_frequency_eV": 4.22, "rms_fermi_velocity_1e5_m_per_s": 2.79, "resistivity_times_mean_free_path_1e-16_ohm_m2": 9.53, "lowest_plasma_frequency_eV": 3.65, "highest_plasma_frequency_eV": 4.74, "resistivity_times_mean_free_path_along_best_axis_1e-16_ohm_m2": 8.17, "resistivity_times_mean_free_path_along_worst_axis_1e-16_ohm_m2": 11.2, "spin_polarisation_of_current_percent": 29}, "ground_state": {"method": "r²SCAN", "program": "dft", "energy_above_hull_meV_per_atom": 43, "magnetic_order": "ferromagnetic"}, "notes_on_the_results": {"notes": ["The plasma frequency is 4.74 eV at 19° from the normal to the bc plane, 4.21 at 16° from [111] and 3.65 at 17° from the normal to the ac plane, with a root mean square of 4.22.", "The resistivity times λ is 8.17 × 10⁻¹⁶ Ω m² at 10° from the normal to the bc plane, 9.70 at 12° from [011] and 11.2 at 23° from the normal to the ac plane, with a harmonic mean of 9.53.", "The mean plasma frequency is 3.39 eV for the majority spin and 2.52 eV for the minority spin, which add in squares. In these sums the two spins have 0.23 and 0.79 states per eV and atom, with root-mean-square velocities of 4.72 and 1.89 × 10⁵ m/s. With one relaxation time, the current's spin polarisation is 29%, in favour of the majority spin."]}, "run_times": {"this_property": ["r²SCAN single point with band energies, 33 runs (9 atoms, 880 k-points, spin-polarised): from 38 s (bands at 360 k-points) to 93 s (bands at 426 k-points) on 16 vCPUs (AMD EPYC), summing to 30 min.", "BoltzTraP2, band interpolation and Boltzmann transport, 3 runs (9 atoms): from 14 s (17 bands, 380 irreducible k-points) to 52 s (18 bands, 2,994 irreducible k-points) on 4 vCPUs (Intel Xeon), summing to 82 s.", "BoltzTraP2, band interpolation and Boltzmann transport (9 atoms, 18 bands, 8,102 irreducible k-points): 2.6 min on 32 vCPUs (AMD EPYC).", "Together these used 9.4 vCPU-hours."]}}